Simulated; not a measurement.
{"material": "Ni₂Ge on InAlP₂(001)", "family": "semiconductors under one contact", "design": {"semiconductor": "InAlP2", "face": "(001)", "contact": "Ni2Ge"}, "name": "Ni₂Ge on InAlP₂(001)", "semiconductor": "InAlP2", "semiconductor_face": "(001)", "contact": "Ni2Ge", "contact_structure": "Co₂Si type", "contact_space_group": "Pnma", "spin": "none, so any magnetic order is left out", "terminating_element": null, "segregated_element": null, "method": "Periodic cells of alternating semiconductor and contact, each with two interfaces and its own orientation of the contact, which takes the strain. The learned potential PET-MAD chose each cell's endings and arrangement. Our DFT code then relaxed all but the semiconductor's middle in r²SCAN (PAW, 480 eV). A barrier joins r²SCAN's Fermi level to the bulk's HSE06 band edges through the electrostatic potential in that middle, with spin–orbit coupling in the valence edge. It and the interface energy are means of the cell's two interfaces. The interface energy is against the bulk semiconductor and the strained contact, whose strain energy is the learned potential's, at the chemical potentials given, which are in the middle of any range that is left free, and against the pure element for any added atoms. That with no reservoir has each cell at the potentials that favour it least, of those that the two crystals allow with the difference between the two mixed elements held as given. A relaxation has settled once its forces are under 0.12 eV/Å and the next step promises under 0.03 eV, or once they are under 0.35 eV/Å and two steps have gained under 0.03 eV.", "check_against_measurements": {"summary": "The calculated electron barriers were compared with 84 published values, for cleanly laid metals and a few silicides on 16 semiconductors, and their difference between two semiconductors under one contact was 0.42 eV off (root mean square), or 0.38 eV without two partly finished cases. Diamond, SiC, GaN and ZnO were then set aside, as their barriers had been 0.6 to 1.2 eV off in separate checks of changing the contact, and on the other eleven it was 0.30 eV off, against 0.58 eV for predicting none, with barriers that were 0.16 eV too low on average, and nearly 0.4 eV on ZnS, ZnTe and CdTe. The difference between two contacts on one III–V crystal was worse than predicting none, and so was that between two nitrides or other such compounds on Si or Ge. On Ge, counting a later comparison, six of the seven contacts that were calculated under 0.35 eV measure 0.49 to 0.60. The ordered alloys, InAs, GaSb, AlSb, AlP, BP, BAs, BeTe, CdSe, the polar faces of CdS, compound contacts on any of these but Si and Ge, hole barriers, interface energies and the effect of changing the face are unchecked.", "properties": {"electron barrier": {"bar": "missed, with an error in a change of 0.42 eV, against a bar of 0.40 and 1.50 for predicting no change, once two partly finished cases are counted", "least_change_taken_as_resolved": "0.45 eV"}}, "failed": {"a barrier's change between two contacts on one III–V crystal": "an error in a change of 0.22 eV, against a bar of 0.40 and 0.17 for predicting no change", "a barrier's change between two nitrides or other such compounds on Si or Ge": "an error in a change of 0.36 eV, against a bar of 0.40 and 0.26 for predicting no change"}}, "notes": ["every interface is clean and at 0 K; the search lets the outer 3 to 4 Å of each crystal mix, which for a reactive metal can take up most or all of the contact, as that may be only 11 Å thick", "the search is short and can miss the lowest arrangement, and the barriers have no image lowering or band bending", "the k-mesh is shifted to leave out the zone's centre, so states at a band's very edge aren't sampled; a negative barrier means that the Fermi level lies in the band, and its size is rough", "VASP supplied the band edges' small steps from the k-mesh to the true extrema, and the spin–orbit shift", "the two mixed elements' chemical potentials differ as the energies of formation of InP and AlP do, or as nearly as the contact allows", "InAlP₂ is an ordered crystal, which stands for the alloy with equal parts"], "caution": "Some of these results are doubtful; see the notes after them.", "electron_barrier_eV": 1.28, "hole_barrier_eV": 0.95, "hse06_band_gap_eV": 2.23, "interface_energy_J_per_m2": 0.92, "interface_energy_with_no_reservoir_J_per_m2": 1.3, "values_are": "means over the cells", "cells_without_a_result": 0, "barrier_standard_error_eV": 0.1, "barrier_standard_error_is": "from the 0.14 eV by which such a contact's cells usually scatter", "chemical_potentials_against_the_elements_eV": {"In": -0.36, "Al": -1.1, "P": -0.36, "Ni": -0.19, "Ge": -0.39}, "cells": [{"contact_face": "(001)", "contact_strains_percent": [5.6, -5.2], "area_angstrom2": 96.6, "formula": "Al24Ge40In24Ni93P53", "electron_barrier_eV": 1.2, "hole_barrier_eV": 1.03, "interface_energy_J_per_m2": 0.98, "rough_electron_barriers_at_the_semiconductors_upper_and_lower_faces_from_the_field_in_its_middle_eV": [1.1, 1.31], "k_mesh": [4, 4, 1], "largest_force_eV_per_angstrom": 0.054, "relaxation_settled": true, "thickest_mixed_layer_angstrom": 1.0, "contact_atoms": 133, "contact_atoms_over_3.6_angstrom_from_the_semiconductors": 89, "structure_from_the_learned_potential": {"lattice_angstrom": [[4.012, 8.024, 0.0], [-8.024, 8.024, 0.0], [1.166, 2.278, 39.267]], "species": ["Ge", "Ge", "Ge", "Ge", "Ge", "Ni", "Ni", "Ni", "Ni", "Ni", "Ni", "Ni", "Ni", "Ni", "Ni", "Ge", "Ge", "Ge", "Ge", "Ge", "Ni", "Ni", "Ni", "Ni", "Ni", "Ni", "Ni", "Ni", "Ni", "P", "P", "Ni", "P", "P", "P", "Ni", "P", "In", "In", "In", "In", "In", "In", "P", "P", "P", "P", "P", "P", "Al", "Al", "Al", "Al", "Al", "Al", "P", "P", "P", "P", "P", "P", "In", "In", "In", "In", "In", "In", "P", "P", "P", "P", "P", "P", "Al", "Al", "Al", "Al", "Al", "Al", "P", "P", "P", "P", "P", "P", "In", "In", "In", "In", "In", "In", "P", "P", "P", "P", "P", "P", "Al", "Al", "Al", "Al", "Al", "Al", "P", "P", "P", "P", "P", "P", "In", "In", "In", "In", "In", "In", "P", "P", "P", "P", "P", "P", "Al", "Al", "Al", "Al", "Ni", "Al", "P", "Ni", "Al", "Ni", "P", "Ni", "P", "P", "P", "Ni", "Ni", "Ni", "Ni", "Ni", "Ni", "Ni", "Ge", "Ni", "Ge", "Ge", "Ge", "Ge", "Ni", "Ni", "Ni", "Ni", "Ni", "Ni", "Ni", "Ni", "Ni", "Ni", "Ge", "Ge", "Ge", "Ge", "Ge", "Ni", "Ni", "Ni", "Ni", "Ni", "Ni", "Ni", "Ni", "Ni", "Ni", "Ge", "Ge", "Ge", "Ge", "Ge", "Ni", "Ni", "Ni", "Ni", "Ni", "Ni", "Ni", "Ni", "Ni", "Ni", "Ge", "Ge", "Ge", "Ge", "Ge", "Ni", "Ni", "Ni", "Ni", "Ni", "Ni", "Ni", "Ni", "Ni", "Ni", "Ge", "Ge", "Ge", "Ge", "Ge", "Ni", "Ni", "Ni", "Ni", "Ni", "Ni", "Ni", "Ni", "Ni", "Ni", "Ge", "Ge", "Ge", "Ge", "Ge", "Ni", "Ni", "Ni", "Ni", "Ni", "Ni", "Ni", "Ni", "Ni", "Ni"], "cartesian_positions_angstrom": [[1.343, 4.88, -15.137], [-2.071, 3.4, -15.134], [-1.21, 10.002, -15.074], [-4.381, 8.484, -15.099], [-3.535, 14.719, -15.08], [0.263, 6.984, -14.94], [-0.698, 0.764, -14.777], [-3.065, 5.567, -14.783], [-5.411, 10.64, -14.629], [-2.35, 12.179, -14.613], [2.516, 6.464, -13.964], [-0.53, 4.536, -13.866], [0.02, 11.486, -13.793], [-3.07, 9.902, -13.727], [-6.169, 7.946, -13.671], [-1.517, 6.84, -13.548], [1.243, 8.481, -13.457], [0.65, 2.142, -13.407], [-4.978, 5.636, -13.333], [-4.144, 11.793, -12.865], [-3.631, 7.504, -13.055], [-1.766, 2.511, -12.847], [-0.866, 9.481, -12.496], [-3.286, 13.945, -12.662], [0.502, 6.232, -12.412], [3.465, 8.154, -12.336], [-2.504, 4.997, -12.29], [-5.181, 9.704, -12.182], [-1.798, 11.908, -11.931], [2.668, 6.138, -11.817], [-3.025, 9.097, -11.69], [1.728, 4.105, -11.684], [0.317, 11.278, -11.633], [-0.518, 4.213, -11.661], [-6.567, 8.092, -11.442], [0.109, 2.147, -11.051], [-0.166, 7.901, -11.101], [1.781, 9.49, -10.124], [-2.093, 13.811, -10.071], [-1.994, 6.222, -10.028], [-5.745, 10.453, -9.73], [-1.988, 10.533, -9.708], [1.967, 5.524, -9.421], [-0.036, 1.994, -8.516], [-4.05, 6.066, -8.446], [-3.897, 13.998, -8.22], [0.038, 10.038, -8.248], [-0.143, 5.98, -8.192], [-3.924, 10.093, -8.102], [0.018, 0.049, -7.092], [-3.949, 4.071, -7.057], [-0.071, 3.917, -7.034], [-4.036, 7.982, -7.009], [-0.019, 8.033, -6.958], [-3.967, 12.076, -6.831], [-1.912, 12.047, -5.666], [-6.037, 8.031, -5.715], [1.96, 4.006, -5.697], [2.034, 8.027, -5.724], [-2.014, 4.006, -5.682], [-2.037, 8.013, -5.687], [-2.006, 10.03, -4.14], [-6.018, 6.018, -4.14], [-6.018, 10.03, -4.14], [2.006, 6.018, -4.14], [2.006, 10.03, -4.14], [-2.006, 6.018, -4.14], [0.0, 10.03, -2.588], [-4.012, 6.018, -2.588], [-4.012, 10.03, -2.588], [-4.012, 14.041, -2.588], [0.0, 2.006, -2.588], [0.0, 6.018, -2.588], [0.0, 12.035, -1.294], [-4.012, 8.024, -1.294], [-4.012, 12.035, -1.294], [0.0, 0.0, -1.294], [0.0, 4.012, -1.294], [0.0, 8.024, -1.294], [-2.006, 12.035, 0.0], [-6.018, 8.024, 0.0], [2.006, 4.012, 0.0], [2.006, 8.024, 0.0], [-2.006, 4.012, 0.0], [-2.006, 8.024, 0.0], [-2.006, 10.03, 1.552], [-6.018, 6.018, 1.552], [-6.018, 10.03, 1.552], [2.006, 6.018, 1.552], [2.006, 10.03, 1.552], [-2.006, 6.018, 1.552], [0.0, 10.03, 3.104], [-4.012, 6.018, 3.104], [-4.012, 10.03, 3.104], [-4.012, 14.041, 3.104], [0.0, 2.006, 3.104], [0.0, 6.018, 3.104], [0.0, 12.035, 4.398], [-4.012, 8.024, 4.398], [-4.012, 12.035, 4.398], [0.0, 0.0, 4.398], [0.0, 4.012, 4.398], [0.0, 8.024, 4.398], [-2.0, 12.031, 5.701], [-5.984, 8.0, 5.706], [2.02, 4.002, 5.641], [1.993, 8.051, 5.696], [-2.026, 3.983, 5.713], [-2.033, 8.029, 5.731], [1.992, 5.999, 7.173], [-2.176, 5.997, 7.251], [-5.884, 10.058, 7.204], [-5.947, 5.998, 7.279], [-2.023, 10.051, 7.293], [-2.013, 1.989, 7.329], [-0.086, 5.768, 8.653], [-4.003, 14.024, 8.671], [0.135, 1.909, 8.703], [-0.063, 10.098, 8.837], [-4.016, 6.153, 9.018], [-3.998, 10.102, 9.004], [-0.185, 7.94, 9.741], [-0.18, 3.739, 10.106], [-7.695, 7.96, 10.058], [-3.878, 12.234, 10.216], [1.002, 5.933, 10.576], [-4.194, 8.123, 10.458], [2.05, 7.886, 10.674], [-5.48, 10.363, 10.769], [-4.2, 4.554, 10.78], [-0.273, 10.235, 11.098], [-1.779, 8.373, 11.458], [-2.941, 10.212, 11.555], [-2.14, 3.108, 11.496], [1.901, 4.26, 11.604], [-2.53, 13.945, 11.599], [-6.151, 8.092, 11.918], [2.796, 6.44, 12.16], [-0.335, 4.686, 12.289], [1.626, 9.002, 12.477], [-3.921, 12.245, 12.67], [0.949, 2.516, 12.707], [-4.804, 5.634, 12.9], [-1.568, 11.484, 12.956], [-1.482, 6.986, 13.09], [-4.84, 9.968, 13.076], [-2.588, 5.029, 13.164], [0.718, 6.785, 13.24], [-0.196, 0.52, 13.197], [-3.717, 7.952, 12.945], [-0.762, 9.356, 13.416], [-1.472, 2.954, 13.643], [-3.102, 14.489, 13.656], [1.785, 4.704, 13.752], [-3.036, 10.409, 14.501], [-6.278, 8.805, 14.547], [0.116, 11.74, 14.598], [2.576, 7.067, 14.629], [-0.64, 5.287, 14.678], [1.115, 9.638, 14.872], [-5.14, 6.802, 14.904], [0.444, 3.246, 14.951], [-4.314, 12.997, 14.964], [-2.188, 8.228, 14.944], [-5.325, 10.92, 15.596], [0.15, 7.583, 15.566], [-2.058, 12.598, 15.566], [-0.616, 1.233, 15.632], [-2.953, 5.979, 15.532], [1.452, 5.252, 16.247], [-0.995, 10.026, 16.161], [-3.34, 14.968, 16.213], [-1.809, 3.566, 16.208], [-4.18, 8.596, 16.268], [-3.192, 10.7, 16.863], [2.376, 7.342, 16.922], [-4.029, 4.147, 16.904], [-6.434, 9.043, 16.897], [-0.842, 5.688, 16.931], [-4.263, 12.772, 17.278], [1.289, 9.422, 17.21], [-5.027, 6.316, 17.207], [0.508, 3.085, 17.278], [-1.889, 7.815, 17.217], [-5.118, 10.466, 18.208], [0.424, 7.187, 18.206], [-1.938, 12.115, 18.23], [-0.341, 0.79, 18.197], [-2.777, 5.621, 18.235], [1.82, 4.517, 18.564], [-0.63, 9.308, 18.513], [-2.961, 14.227, 18.538], [-1.441, 2.864, 18.529], [-3.789, 7.767, 18.564], [-2.844, 9.895, 19.229], [2.775, 6.607, 19.22], [0.334, 11.428, 19.236], [-6.035, 8.281, 19.236], [-0.457, 4.961, 19.233], [-4.038, 12.28, 19.859], [1.538, 8.981, 19.812], [-4.845, 5.879, 19.866], [0.773, 2.6, 19.845], [-1.667, 7.417, 19.861], [-4.988, 10.205, 20.553], [0.578, 6.876, 20.523], [-1.797, 11.809, 20.56], [-0.186, 0.501, 20.51], [-2.612, 5.286, 20.549], [1.679, 4.798, 20.887], [-0.789, 9.667, 20.827], [-3.126, 14.458, 20.873], [-1.555, 3.171, 20.849], [-3.948, 8.09, 20.883], [-3.056, 10.347, 21.87], [2.516, 7.086, 21.786], [0.122, 11.868, 21.876], [-6.278, 8.756, 21.828], [-0.679, 5.395, 21.83], [-4.426, 13.022, 22.228], [1.151, 9.715, 22.1], [-5.216, 6.657, 22.234], [0.4, 3.312, 22.168], [-2.014, 8.22, 22.188], [-5.352, 10.918, 22.954], [0.214, 7.568, 22.863], [-2.164, 12.585, 22.915], [-0.562, 1.24, 22.798], [-2.998, 6.088, 22.855], [1.415, 5.185, 23.487], [-0.942, 10.093, 23.537], [-3.33, 14.968, 23.398], [-1.842, 3.57, 23.446], [-4.147, 8.558, 23.491]]}, "structure_relaxed_in_r2scan": {"lattice_angstrom": [[4.012, 8.024, 0.0], [-8.024, 8.024, 0.0], [1.169, 2.27, 39.235]], "species": ["Ge", "Ge", "Ge", "Ge", "Ge", "Ni", "Ni", "Ni", "Ni", "Ni", "Ni", "Ni", "Ni", "Ni", "Ni", "Ge", "Ge", "Ge", "Ge", "Ge", "Ni", "Ni", "Ni", "Ni", "Ni", "Ni", "Ni", "Ni", "Ni", "P", "P", "Ni", "P", "P", "P", "Ni", "P", "In", "In", "In", "In", "In", "In", "P", "P", "P", "P", "P", "P", "Al", "Al", "Al", "Al", "Al", "Al", "P", "P", "P", "P", "P", "P", "In", "In", "In", "In", "In", "In", "P", "P", "P", "P", "P", "P", "Al", "Al", "Al", "Al", "Al", "Al", "P", "P", "P", "P", "P", "P", "In", "In", "In", "In", "In", "In", "P", "P", "P", "P", "P", "P", "Al", "Al", "Al", "Al", "Al", "Al", "P", "P", "P", "P", "P", "P", "In", "In", "In", "In", "In", "In", "P", "P", "P", "P", "P", "P", "Al", "Al", "Al", "Al", "Ni", "Al", "P", "Ni", "Al", "Ni", "P", "Ni", "P", "P", "P", "Ni", "Ni", "Ni", "Ni", "Ni", "Ni", "Ni", "Ge", "Ni", "Ge", "Ge", "Ge", "Ge", "Ni", "Ni", "Ni", "Ni", "Ni", "Ni", "Ni", "Ni", "Ni", "Ni", "Ge", "Ge", "Ge", "Ge", "Ge", "Ni", "Ni", "Ni", "Ni", "Ni", "Ni", "Ni", "Ni", "Ni", "Ni", "Ge", "Ge", "Ge", "Ge", "Ge", "Ni", "Ni", "Ni", "Ni", "Ni", "Ni", "Ni", "Ni", "Ni", "Ni", "Ge", "Ge", "Ge", "Ge", "Ge", "Ni", "Ni", "Ni", "Ni", "Ni", "Ni", "Ni", "Ni", "Ni", "Ni", "Ge", "Ge", "Ge", "Ge", "Ge", "Ni", "Ni", "Ni", "Ni", "Ni", "Ni", "Ni", "Ni", "Ni", "Ni", "Ge", "Ge", "Ge", "Ge", "Ge", "Ni", "Ni", "Ni", "Ni", "Ni", "Ni", "Ni", "Ni", "Ni", "Ni"], "cartesian_positions_angstrom": [[1.318, 4.885, -15.044], [-2.113, 3.451, -15.209], [-1.279, 10.1, -15.127], [-4.406, 8.541, -15.114], [-3.55, 14.742, -15.113], [0.236, 6.98, -14.92], [-0.685, 0.768, -14.742], [-3.056, 5.619, -14.747], [-5.428, 10.699, -14.593], [-2.406, 12.233, -14.576], [2.533, 6.503, -13.969], [-0.707, 4.712, -13.969], [0.022, 11.474, -13.809], [-3.102, 9.937, -13.711], [-6.167, 7.909, -13.681], [-1.534, 6.958, -13.478], [1.283, 8.481, -13.46], [0.69, 2.087, -13.382], [-4.968, 5.633, -13.326], [-4.174, 11.796, -12.793], [-3.685, 7.549, -13.045], [-1.657, 2.547, -12.989], [-0.886, 9.347, -12.677], [-3.286, 13.939, -12.66], [0.54, 6.148, -12.444], [3.43, 8.136, -12.248], [-2.586, 5.015, -12.27], [-5.196, 9.698, -12.181], [-1.793, 11.868, -11.949], [2.668, 6.055, -11.839], [-3.026, 9.129, -11.664], [1.734, 4.059, -11.568], [0.333, 11.205, -11.672], [-0.53, 4.22, -11.793], [-6.561, 8.055, -11.446], [0.067, 2.196, -11.027], [-0.163, 7.847, -11.176], [1.753, 9.471, -10.173], [-2.06, 13.769, -10.094], [-1.996, 6.193, -10.03], [-5.737, 10.362, -9.718], [-1.964, 10.495, -9.705], [2.009, 5.541, -9.394], [-0.035, 1.998, -8.516], [-4.045, 6.048, -8.442], [-3.861, 14.0, -8.22], [0.07, 10.014, -8.25], [-0.133, 5.982, -8.213], [-3.904, 10.084, -8.094], [0.02, 0.048, -7.087], [-3.947, 4.053, -7.05], [-0.055, 3.924, -7.039], [-4.028, 7.97, -7.002], [-0.015, 8.021, -6.951], [-3.972, 12.076, -6.835], [-1.917, 12.044, -5.668], [-6.034, 8.034, -5.71], [1.962, 4.009, -5.691], [2.036, 8.025, -5.72], [-2.003, 4.007, -5.684], [-2.03, 8.01, -5.682], [-2.006, 10.03, -4.14], [-6.018, 6.018, -4.14], [-6.018, 10.03, -4.14], [2.006, 6.018, -4.14], [2.006, 10.03, -4.14], [-2.006, 6.018, -4.14], [0.0, 10.03, -2.588], [-4.012, 6.018, -2.588], [-4.012, 10.03, -2.588], [-4.012, 14.041, -2.588], [0.0, 2.006, -2.588], [0.0, 6.018, -2.588], [0.0, 12.035, -1.294], [-4.012, 8.024, -1.294], [-4.012, 12.035, -1.294], [0.0, 0.0, -1.294], [0.0, 4.012, -1.294], [0.0, 8.024, -1.294], [-2.006, 12.035, 0.0], [-6.018, 8.024, 0.0], [2.006, 4.012, 0.0], [2.006, 8.024, 0.0], [-2.006, 4.012, 0.0], [-2.006, 8.024, 0.0], [-2.006, 10.03, 1.552], [-6.018, 6.018, 1.552], [-6.018, 10.03, 1.552], [2.006, 6.018, 1.552], [2.006, 10.03, 1.552], [-2.006, 6.018, 1.552], [0.0, 10.03, 3.104], [-4.012, 6.018, 3.104], [-4.012, 10.03, 3.104], [-4.012, 14.041, 3.104], [0.0, 2.006, 3.104], [0.0, 6.018, 3.104], [0.0, 12.035, 4.398], [-4.012, 8.024, 4.398], [-4.012, 12.035, 4.398], [0.0, 0.0, 4.398], [0.0, 4.012, 4.398], [0.0, 8.024, 4.398], [-1.999, 12.029, 5.701], [-5.99, 8.014, 5.709], [2.019, 4.023, 5.645], [1.997, 8.047, 5.694], [-2.026, 4.001, 5.716], [-2.032, 8.03, 5.727], [2.04, 6.011, 7.192], [-2.181, 6.009, 7.264], [-5.914, 10.077, 7.2], [-5.938, 5.999, 7.272], [-2.031, 10.044, 7.294], [-2.038, 1.996, 7.307], [-0.063, 5.802, 8.652], [-3.961, 14.022, 8.717], [0.096, 1.948, 8.696], [-0.068, 10.105, 8.834], [-4.021, 6.161, 9.037], [-4.034, 10.132, 8.965], [-0.154, 7.974, 9.749], [-0.247, 3.79, 10.079], [-7.669, 8.009, 10.035], [-3.748, 12.235, 10.261], [0.955, 5.91, 10.594], [-4.18, 8.168, 10.396], [2.09, 7.854, 10.676], [-5.358, 10.427, 10.833], [-4.209, 4.612, 10.851], [-0.322, 10.264, 11.112], [-1.77, 8.389, 11.463], [-2.935, 10.223, 11.654], [-2.171, 3.126, 11.474], [1.933, 4.288, 11.63], [-2.436, 13.992, 11.63], [-6.139, 8.164, 11.887], [2.744, 6.4, 12.169], [-0.331, 4.653, 12.299], [1.557, 8.999, 12.446], [-3.892, 12.293, 12.738], [0.955, 2.542, 12.711], [-4.769, 5.672, 13.024], [-1.551, 11.511, 12.982], [-1.538, 6.987, 13.106], [-4.836, 9.998, 13.158], [-2.567, 4.985, 13.204], [0.667, 6.765, 13.264], [-0.228, 0.553, 13.128], [-3.713, 7.988, 12.854], [-0.786, 9.338, 13.425], [-1.455, 2.884, 13.628], [-3.104, 14.552, 13.655], [1.781, 4.693, 13.785], [-2.999, 10.412, 14.515], [-6.344, 8.843, 14.54], [0.132, 11.675, 14.607], [2.549, 7.13, 14.591], [-0.657, 5.267, 14.677], [1.106, 9.595, 14.892], [-5.163, 6.895, 14.962], [0.438, 3.246, 14.979], [-4.33, 13.076, 14.987], [-2.217, 8.236, 14.965], [-5.306, 10.945, 15.572], [0.134, 7.568, 15.564], [-2.064, 12.643, 15.514], [-0.635, 1.256, 15.635], [-3.001, 6.009, 15.496], [1.445, 5.262, 16.301], [-0.999, 10.007, 16.254], [-3.34, 14.986, 16.284], [-1.825, 3.556, 16.265], [-4.172, 8.595, 16.406], [-3.198, 10.732, 16.828], [2.375, 7.347, 16.89], [-4.055, 4.155, 16.863], [-6.444, 9.077, 16.873], [-0.862, 5.68, 16.896], [-4.268, 12.782, 17.292], [1.288, 9.404, 17.242], [-5.031, 6.31, 17.248], [0.493, 3.089, 17.305], [-1.887, 7.79, 17.243], [-5.112, 10.461, 18.178], [0.441, 7.125, 18.177], [-1.929, 12.094, 18.2], [-0.322, 0.742, 18.189], [-2.766, 5.557, 18.2], [1.837, 4.474, 18.59], [-0.606, 9.22, 18.552], [-2.944, 14.182, 18.572], [-1.422, 2.797, 18.557], [-3.744, 7.68, 18.627], [-2.83, 9.845, 19.125], [2.784, 6.565, 19.166], [0.347, 11.361, 19.166], [-6.003, 8.241, 19.152], [-0.44, 4.9, 19.166], [-4.02, 12.247, 19.899], [1.549, 8.924, 19.86], [-4.817, 5.835, 19.961], [0.778, 2.543, 19.89], [-1.636, 7.352, 19.964], [-4.971, 10.162, 20.492], [0.624, 6.794, 20.473], [-1.775, 11.749, 20.499], [-0.183, 0.44, 20.49], [-2.578, 5.205, 20.49], [1.699, 4.733, 20.909], [-0.782, 9.636, 20.835], [-3.114, 14.428, 20.885], [-1.539, 3.113, 20.862], [-3.941, 8.075, 20.908], [-3.08, 10.371, 21.817], [2.496, 7.077, 21.797], [0.121, 11.868, 21.828], [-6.288, 8.766, 21.769], [-0.667, 5.362, 21.77], [-4.442, 13.046, 22.246], [1.131, 9.735, 22.119], [-5.241, 6.697, 22.272], [0.381, 3.308, 22.196], [-2.046, 8.283, 22.222], [-5.358, 10.932, 22.854], [0.17, 7.595, 22.724], [-2.175, 12.591, 22.802], [-0.588, 1.247, 22.729], [-2.996, 6.118, 22.72], [1.396, 5.205, 23.52], [-0.961, 10.151, 23.542], [-3.374, 15.008, 23.371], [-1.878, 3.592, 23.495], [-4.151, 8.6, 23.52]]}}, {"contact_face": "(001)", "contact_strains_percent": [3.5, -6.1], "area_angstrom2": 112.7, "formula": "Al28Ge41In28Ni99P63", "electron_barrier_eV": 1.35, "hole_barrier_eV": 0.88, "interface_energy_J_per_m2": 0.85, "depth_of_the_deepest_atom_whose_bonding_differs_from_the_bulks_angstrom": 4.2, "k_mesh": [4, 2, 1], "largest_force_eV_per_angstrom": 0.069, "relaxation_settled": true, "thickest_mixed_layer_angstrom": 2.7, "contact_atoms": 140, "contact_atoms_over_3.6_angstrom_from_the_semiconductors": 78, "structure_from_the_learned_potential": {"lattice_angstrom": [[4.012, 8.024, 0.0], [-12.035, 4.012, 0.0], [1.09, -3.946, 37.705]], "species": ["Ge", "Ge", "Ge", "Ge", "Ge", "Ge", "Ni", "Ni", "Ni", "Ni", "Ni", "Ni", "Ni", "Ni", "Ni", "Ni", "Ge", "Ni", "Ni", "P", "Ge", "Ge", "Ge", "Ge", "Ni", "Ni", "Ni", "Ni", "Ni", "Ni", "Ni", "Ni", "Ni", "Ni", "P", "Ni", "P", "P", "Ni", "P", "P", "P", "Ni", "In", "In", "In", "In", "In", "In", "In", "P", "P", "P", "P", "P", "P", "P", "Al", "Al", "Al", "Al", "Al", "Al", "Al", "P", "P", "P", "P", "P", "P", "P", "In", "In", "In", "In", "In", "In", "In", "P", "P", "P", "P", "P", "P", "P", "Al", "Al", "Al", "Al", "Al", "Al", "Al", "P", "P", "P", "P", "P", "P", "P", "In", "In", "In", "In", "In", "In", "In", "P", "P", "P", "P", "P", "P", "P", "Al", "Al", "Al", "Al", "Al", "Al", "Al", "P", "P", "P", "P", "P", "P", "P", "In", "In", "In", "In", "In", "In", "In", "P", "P", "P", "P", "P", "P", "Al", "Al", "Al", "P", "Al", "Al", "Ni", "Al", "Ni", "P", "Ni", "Ni", "P", "P", "P", "Al", "P", "P", "Ni", "Ni", "P", "Ni", "Ni", "Ni", "Ni", "Ni", "Ni", "Ni", "Ni", "Ge", "Ge", "Ge", "Ge", "Ge", "Ge", "Ni", "Ni", "Ni", "Ni", "Ni", "Ni", "Ni", "Ni", "Ni", "Ni", "Ni", "Ni", "Ge", "Ge", "Ge", "Ge", "Ge", "Ge", "Ni", "Ni", "Ni", "Ni", "Ni", "Ni", "Ni", "Ni", "Ni", "Ni", "Ni", "Ni", "Ge", "Ge", "Ge", "Ge", "Ge", "Ge", "Ni", "Ni", "Ni", "Ni", "Ni", "Ni", "Ni", "Ni", "Ni", "Ni", "Ni", "Ni", "Ge", "Ge", "Ge", "Ge", "Ge", "Ge", "Ni", "Ni", "Ni", "Ni", "Ni", "Ni", "Ni", "Ni", "Ni", "Ni", "Ni", "Ni", "Ge", "Ge", "Ge", "Ge", "Ge", "Ge", "Ni", "Ni", "Ni", "Ni", "Ni", "Ni", "Ni", "Ni", "Ni", "Ni", "Ni", "Ni"], "cartesian_positions_angstrom": [[-7.174, 10.649, -15.131], [-1.774, 2.774, -15.141], [-7.976, 4.65, -15.012], [1.519, 4.649, -15.042], [-1.282, 8.727, -15.036], [-4.582, 6.671, -14.792], [-3.054, 4.913, -14.824], [-0.544, 0.801, -14.795], [-9.26, 6.719, -14.612], [0.151, 6.884, -14.611], [-5.927, 8.741, -14.515], [-6.708, 2.697, -14.533], [-3.217, 1.281, -14.055], [-8.504, 9.117, -13.918], [-9.331, 3.168, -13.741], [-6.2, 5.25, -13.644], [-4.638, 3.497, -13.826], [0.032, 3.401, -13.622], [-2.57, 7.4, -13.441], [2.053, 7.584, -13.542], [-10.816, 5.384, -13.299], [-1.272, 5.433, -13.305], [-7.364, 7.274, -13.106], [-3.99, 9.289, -13.037], [-7.892, 11.304, -12.907], [1.315, 5.648, -12.769], [-8.621, 5.255, -12.531], [-5.12, 7.229, -12.463], [-1.295, 9.568, -12.559], [-1.213, 1.419, -12.482], [-3.664, 5.166, -12.43], [-9.639, 7.486, -12.193], [-6.376, 9.497, -12.15], [-7.06, 3.347, -12.08], [-3.221, 2.29, -12.072], [0.724, 8.088, -11.764], [-8.558, 9.428, -11.716], [-5.654, 5.031, -11.529], [-1.702, 3.746, -11.598], [-9.212, 3.379, -11.501], [-1.497, 7.663, -11.441], [0.436, 3.932, -11.437], [-0.264, 5.891, -10.781], [-9.863, 5.958, -10.092], [-6.063, 2.005, -10.027], [-2.627, 5.537, -9.987], [2.05, 6.654, -9.834], [-1.924, 1.643, -9.76], [-6.009, 9.582, -9.61], [-6.059, 6.687, -9.663], [-0.128, 5.985, -8.463], [0.171, 1.945, -8.367], [-4.059, 2.025, -8.364], [-8.086, 6.077, -8.268], [-3.918, 10.015, -8.246], [-8.06, 10.09, -8.205], [-4.117, 6.042, -8.106], [0.011, 4.022, -7.125], [-0.035, 7.991, -7.114], [-7.992, 4.034, -7.017], [-8.114, 8.061, -6.95], [-11.982, 4.05, -6.937], [-4.03, 3.957, -6.96], [-3.94, 8.067, -6.899], [-9.972, 4.015, -5.678], [1.934, 4.016, -5.682], [-6.026, 4.005, -5.674], [-6.034, 8.032, -5.705], [1.982, 8.031, -5.738], [-1.977, 3.997, -5.734], [-1.94, 8.021, -5.661], [-6.018, 10.03, -4.14], [-10.03, 6.018, -4.14], [-2.006, 10.03, -4.14], [-6.018, 6.018, -4.14], [2.006, 6.018, -4.14], [-2.006, 2.006, -4.14], [-2.006, 6.018, -4.14], [-4.012, 10.03, -2.588], [-8.024, 6.018, -2.588], [-4.012, 2.006, -2.588], [-4.012, 6.018, -2.588], [-8.024, 10.03, -2.588], [0.0, 2.006, -2.588], [0.0, 6.018, -2.588], [-8.024, 4.012, -1.294], [-8.024, 8.024, -1.294], [-4.012, 4.012, -1.294], [-4.012, 8.024, -1.294], [0.0, 0.0, -1.294], [0.0, 4.012, -1.294], [0.0, 8.024, -1.294], [-10.03, 4.012, 0.0], [2.006, 4.012, 0.0], [-6.018, 4.012, 0.0], [-6.018, 8.024, 0.0], [2.006, 8.024, 0.0], [-2.006, 4.012, 0.0], [-2.006, 8.024, 0.0], [-6.018, 10.03, 1.552], [-10.03, 6.018, 1.552], [-2.006, 10.03, 1.552], [-6.018, 6.018, 1.552], [2.006, 6.018, 1.552], [-2.006, 2.006, 1.552], [-2.006, 6.018, 1.552], [-4.012, 10.03, 3.104], [-8.024, 6.018, 3.104], [-4.012, 2.006, 3.104], [-4.012, 6.018, 3.104], [-8.024, 10.03, 3.104], [0.0, 2.006, 3.104], [0.0, 6.018, 3.104], [-8.024, 4.012, 4.398], [-8.024, 8.024, 4.398], [-4.012, 4.012, 4.398], [-4.012, 8.024, 4.398], [0.0, 0.0, 4.398], [0.0, 4.012, 4.398], [0.0, 8.024, 4.398], [-10.028, 3.951, 5.684], [2.0, 4.053, 5.666], [-6.0, 3.996, 5.696], [-6.012, 8.021, 5.697], [1.997, 8.021, 5.699], [-2.01, 4.057, 5.714], [-2.012, 7.982, 5.69], [-9.846, 6.015, 7.11], [-5.47, 6.013, 7.216], [-1.918, 2.033, 7.208], [1.783, 6.024, 7.26], [-5.936, 1.96, 7.234], [-5.912, 9.996, 7.311], [-2.498, 6.046, 7.343], [-7.769, 5.959, 8.594], [-8.151, 9.95, 8.718], [0.192, 2.016, 8.692], [-0.316, 6.027, 8.784], [-3.895, 1.956, 8.792], [-3.876, 9.938, 8.824], [-11.705, 3.962, 9.839], [-7.858, 7.904, 9.95], [-7.315, 3.881, 9.999], [-3.555, 5.721, 10.074], [-0.205, 3.944, 10.018], [0.134, 8.006, 10.156], [-8.883, 5.587, 10.546], [-4.242, 3.538, 10.553], [-4.302, 9.811, 11.058], [-9.734, 3.593, 11.115], [-5.651, 5.652, 11.172], [-8.892, 9.879, 11.102], [-5.851, 8.192, 11.114], [2.374, 7.934, 11.188], [1.4, 4.71, 11.552], [-3.775, 7.38, 11.75], [-1.683, 3.375, 11.854], [-0.94, 9.313, 11.935], [-6.098, 3.217, 12.061], [-8.914, 7.547, 12.202], [-7.577, 5.769, 12.24], [-2.8, 5.216, 12.224], [0.904, 6.736, 12.331], [-7.616, 11.705, 12.309], [-3.554, 2.772, 12.79], [-9.504, 4.902, 12.92], [-0.273, 4.7, 12.983], [-2.705, 8.933, 13.082], [-6.354, 7.343, 13.087], [-7.606, 9.358, 13.094], [-4.204, 10.728, 13.264], [-1.385, 6.748, 13.39], [-4.785, 4.753, 13.411], [1.141, 2.698, 13.457], [2.109, 8.534, 13.48], [-1.232, 2.67, 13.979], [-0.268, 8.722, 14.0], [-7.112, 4.691, 14.058], [2.199, 4.774, 14.157], [-3.74, 6.757, 14.136], [-6.299, 10.866, 14.307], [0.245, 0.768, 14.64], [-8.438, 6.741, 14.588], [-5.669, 2.754, 14.628], [-4.966, 8.834, 14.621], [-2.364, 4.771, 14.692], [0.937, 6.772, 14.846], [3.261, 6.734, 15.364], [-3.406, 2.734, 15.327], [-0.072, 4.712, 15.409], [-9.437, 4.767, 15.422], [-6.045, 6.78, 15.366], [-2.741, 8.76, 15.444], [-4.751, 4.86, 15.802], [1.296, 2.845, 15.849], [-8.051, 2.868, 15.757], [-1.43, 6.873, 15.815], [-2.094, 0.879, 15.852], [-7.378, 8.861, 15.56], [-4.092, 7.247, 16.657], [1.9, 5.239, 16.649], [-7.413, 5.262, 16.572], [-0.76, 9.299, 16.6], [-1.461, 3.256, 16.613], [-6.862, 11.324, 16.67], [-2.786, 5.363, 17.076], [-8.728, 7.409, 16.968], [-6.114, 3.365, 17.05], [0.52, 7.409, 17.094], [-0.113, 1.386, 17.065], [-5.479, 9.432, 16.958], [-6.457, 7.385, 17.727], [-0.5, 5.355, 17.788], [-9.797, 5.406, 17.784], [-3.172, 9.376, 17.796], [-3.826, 3.351, 17.815], [2.828, 7.378, 17.762], [-5.153, 5.356, 18.311], [0.832, 3.357, 18.3], [-8.5, 3.366, 18.267], [-1.821, 7.373, 18.312], [-2.493, 1.368, 18.307], [-7.826, 9.387, 18.185], [-4.097, 7.381, 19.054], [1.885, 5.404, 18.999], [-7.469, 5.385, 18.985], [-0.775, 9.41, 19.054], [-1.467, 3.382, 19.05], [-6.766, 11.407, 19.027], [-2.804, 5.253, 19.509], [-8.798, 7.272, 19.39], [-6.14, 3.256, 19.462], [0.489, 7.275, 19.439], [-0.089, 1.258, 19.445], [-5.444, 9.283, 19.363], [-6.074, 6.858, 20.216], [-0.073, 4.873, 20.263], [-9.44, 4.88, 20.269], [-2.708, 8.862, 20.296], [-3.396, 2.82, 20.38], [3.305, 6.882, 20.191], [-4.759, 4.697, 20.758], [1.269, 2.765, 20.672], [-8.107, 2.709, 20.682], [-1.429, 6.737, 20.751], [-2.082, 0.744, 20.587], [-7.397, 8.762, 20.564], [-3.733, 6.748, 21.463], [2.361, 4.768, 21.291], [-7.085, 4.748, 21.353], [-0.385, 8.757, 21.569], [-1.012, 2.814, 21.475], [-6.401, 10.79, 21.446], [-2.511, 4.687, 22.056], [-8.447, 6.765, 21.977], [-5.764, 2.731, 21.99], [1.028, 6.739, 21.764], [0.373, 0.82, 21.922], [-5.11, 8.756, 21.885]]}, "structure_relaxed_in_r2scan": {"lattice_angstrom": [[4.012, 8.024, 0.0], [-12.035, 4.012, 0.0], [1.077, -3.943, 37.727]], "species": ["Ge", "Ge", "Ge", "Ge", "Ge", "Ge", "Ni", "Ni", "Ni", "Ni", "Ni", "Ni", "Ni", "Ni", "Ni", "Ni", "Ge", "Ni", "Ni", "P", "Ge", "Ge", "Ge", "Ge", "Ni", "Ni", "Ni", "Ni", "Ni", "Ni", "Ni", "Ni", "Ni", "Ni", "P", "Ni", "P", "P", "Ni", "P", "P", "P", "Ni", "In", "In", "In", "In", "In", "In", "In", "P", "P", "P", "P", "P", "P", "P", "Al", "Al", "Al", "Al", "Al", "Al", "Al", "P", "P", "P", "P", "P", "P", "P", "In", "In", "In", "In", "In", "In", "In", "P", "P", "P", "P", "P", "P", "P", "Al", "Al", "Al", "Al", "Al", "Al", "Al", "P", "P", "P", "P", "P", "P", "P", "In", "In", "In", "In", "In", "In", "In", "P", "P", "P", "P", "P", "P", "P", "Al", "Al", "Al", "Al", "Al", "Al", "Al", "P", "P", "P", "P", "P", "P", "P", "In", "In", "In", "In", "In", "In", "In", "P", "P", "P", "P", "P", "P", "Al", "Al", "Al", "P", "Al", "Al", "Ni", "Al", "Ni", "P", "Ni", "Ni", "P", "P", "P", "Al", "P", "P", "Ni", "Ni", "P", "Ni", "Ni", "Ni", "Ni", "Ni", "Ni", "Ni", "Ni", "Ge", "Ge", "Ge", "Ge", "Ge", "Ge", "Ni", "Ni", "Ni", "Ni", "Ni", "Ni", "Ni", "Ni", "Ni", "Ni", "Ni", "Ni", "Ge", "Ge", "Ge", "Ge", "Ge", "Ge", "Ni", "Ni", "Ni", "Ni", "Ni", "Ni", "Ni", "Ni", "Ni", "Ni", "Ni", "Ni", "Ge", "Ge", "Ge", "Ge", "Ge", "Ge", "Ni", "Ni", "Ni", "Ni", "Ni", "Ni", "Ni", "Ni", "Ni", "Ni", "Ni", "Ni", "Ge", "Ge", "Ge", "Ge", "Ge", "Ge", "Ni", "Ni", "Ni", "Ni", "Ni", "Ni", "Ni", "Ni", "Ni", "Ni", "Ni", "Ni", "Ge", "Ge", "Ge", "Ge", "Ge", "Ge", "Ni", "Ni", "Ni", "Ni", "Ni", "Ni", "Ni", "Ni", "Ni", "Ni", "Ni", "Ni"], "cartesian_positions_angstrom": [[-7.152, 10.623, -15.166], [-1.768, 2.788, -15.158], [-7.956, 4.639, -15.048], [1.561, 4.607, -15.098], [-1.272, 8.722, -15.044], [-4.584, 6.654, -14.821], [-2.984, 4.949, -14.756], [-0.561, 0.82, -14.804], [-9.269, 6.668, -14.567], [0.172, 6.886, -14.662], [-5.918, 8.731, -14.481], [-6.68, 2.698, -14.543], [-3.2, 1.267, -14.057], [-8.479, 9.071, -13.94], [-9.334, 3.194, -13.774], [-6.213, 5.244, -13.632], [-4.621, 3.523, -13.79], [0.06, 3.377, -13.665], [-2.596, 7.419, -13.441], [2.048, 7.579, -13.554], [-10.822, 5.338, -13.292], [-1.202, 5.486, -13.255], [-7.372, 7.233, -13.084], [-3.978, 9.32, -13.051], [-7.907, 11.263, -12.976], [1.323, 5.593, -12.858], [-8.664, 5.211, -12.434], [-5.119, 7.215, -12.491], [-1.275, 9.537, -12.595], [-1.201, 1.413, -12.472], [-3.603, 5.189, -12.374], [-9.605, 7.48, -12.177], [-6.351, 9.515, -12.141], [-6.98, 3.345, -12.064], [-3.222, 2.274, -12.07], [0.744, 8.101, -11.754], [-8.544, 9.419, -11.724], [-5.609, 5.065, -11.509], [-1.712, 3.735, -11.579], [-9.103, 3.282, -11.506], [-1.552, 7.688, -11.417], [0.43, 3.908, -11.504], [-0.289, 5.882, -10.879], [-9.858, 5.969, -10.087], [-6.082, 2.003, -10.022], [-2.563, 5.557, -9.906], [2.024, 6.647, -9.882], [-1.935, 1.681, -9.764], [-6.042, 9.622, -9.591], [-6.047, 6.72, -9.654], [-0.133, 5.974, -8.465], [0.165, 1.934, -8.386], [-4.067, 2.02, -8.363], [-8.076, 6.075, -8.272], [-3.935, 10.008, -8.238], [-8.116, 10.102, -8.212], [-4.137, 6.034, -8.092], [0.0, 4.007, -7.114], [-0.041, 7.986, -7.101], [-8.004, 4.029, -7.009], [-8.126, 8.062, -6.953], [-11.999, 4.049, -6.938], [-4.044, 3.948, -6.946], [-3.957, 8.063, -6.885], [-9.991, 4.017, -5.679], [1.928, 4.016, -5.683], [-6.037, 4.007, -5.669], [-6.051, 8.035, -5.703], [1.975, 8.033, -5.732], [-1.986, 3.996, -5.732], [-1.95, 8.021, -5.66], [-6.018, 10.03, -4.14], [-10.03, 6.018, -4.14], [-2.006, 10.03, -4.14], [-6.018, 6.018, -4.14], [2.006, 6.018, -4.14], [-2.006, 2.006, -4.14], [-2.006, 6.018, -4.14], [-4.012, 10.03, -2.588], [-8.024, 6.018, -2.588], [-4.012, 2.006, -2.588], [-4.012, 6.018, -2.588], [-8.024, 10.03, -2.588], [0.0, 2.006, -2.588], [0.0, 6.018, -2.588], [-8.024, 4.012, -1.294], [-8.024, 8.024, -1.294], [-4.012, 4.012, -1.294], [-4.012, 8.024, -1.294], [0.0, 0.0, -1.294], [0.0, 4.012, -1.294], [0.0, 8.024, -1.294], [-10.03, 4.012, 0.0], [2.006, 4.012, 0.0], [-6.018, 4.012, 0.0], [-6.018, 8.024, 0.0], [2.006, 8.024, 0.0], [-2.006, 4.012, 0.0], [-2.006, 8.024, 0.0], [-6.018, 10.03, 1.552], [-10.03, 6.018, 1.552], [-2.006, 10.03, 1.552], [-6.018, 6.018, 1.552], [2.006, 6.018, 1.552], [-2.006, 2.006, 1.552], [-2.006, 6.018, 1.552], [-4.012, 10.03, 3.104], [-8.024, 6.018, 3.104], [-4.012, 2.006, 3.104], [-4.012, 6.018, 3.104], [-8.024, 10.03, 3.104], [0.0, 2.006, 3.104], [0.0, 6.018, 3.104], [-8.024, 4.012, 4.398], [-8.024, 8.024, 4.398], [-4.012, 4.012, 4.398], [-4.012, 8.024, 4.398], [0.0, 0.0, 4.398], [0.0, 4.012, 4.398], [0.0, 8.024, 4.398], [-10.03, 3.952, 5.686], [2.001, 4.054, 5.671], [-6.004, 3.993, 5.698], [-6.014, 8.026, 5.702], [1.998, 8.021, 5.706], [-2.011, 4.064, 5.714], [-2.01, 7.975, 5.681], [-9.856, 6.013, 7.103], [-5.488, 6.012, 7.204], [-1.917, 2.038, 7.202], [1.786, 6.025, 7.261], [-5.928, 1.945, 7.214], [-5.905, 10.001, 7.309], [-2.518, 6.047, 7.327], [-7.792, 5.956, 8.608], [-8.139, 9.954, 8.727], [0.189, 2.019, 8.702], [-0.325, 6.023, 8.789], [-3.898, 1.932, 8.787], [-3.862, 9.935, 8.82], [-11.715, 3.968, 9.844], [-7.848, 7.896, 9.955], [-7.286, 3.871, 9.989], [-3.496, 5.694, 10.123], [-0.2, 3.953, 10.016], [0.127, 7.987, 10.142], [-8.86, 5.54, 10.569], [-4.26, 3.534, 10.516], [-4.307, 9.822, 11.063], [-9.734, 3.574, 11.145], [-5.613, 5.645, 11.215], [-8.894, 9.844, 11.076], [-5.824, 8.185, 11.088], [2.375, 7.922, 11.209], [1.384, 4.726, 11.592], [-3.753, 7.38, 11.738], [-1.691, 3.362, 11.838], [-0.945, 9.283, 11.923], [-6.083, 3.184, 12.05], [-8.942, 7.525, 12.199], [-7.559, 5.782, 12.256], [-2.787, 5.183, 12.302], [0.88, 6.745, 12.337], [-7.634, 11.679, 12.312], [-3.569, 2.76, 12.777], [-9.502, 4.916, 12.917], [-0.307, 4.713, 12.989], [-2.7, 8.93, 13.077], [-6.357, 7.379, 13.084], [-7.618, 9.34, 13.069], [-4.203, 10.715, 13.276], [-1.387, 6.753, 13.43], [-4.789, 4.739, 13.428], [1.11, 2.684, 13.462], [2.075, 8.544, 13.482], [-1.265, 2.68, 13.93], [-0.306, 8.749, 14.007], [-7.12, 4.668, 14.047], [2.168, 4.787, 14.097], [-3.756, 6.759, 14.114], [-6.323, 10.887, 14.274], [0.209, 0.794, 14.679], [-8.411, 6.744, 14.59], [-5.67, 2.784, 14.68], [-4.948, 8.848, 14.645], [-2.367, 4.785, 14.761], [0.92, 6.79, 14.858], [3.258, 6.731, 15.333], [-3.403, 2.738, 15.334], [-0.054, 4.698, 15.408], [-9.428, 4.765, 15.403], [-6.028, 6.786, 15.344], [-2.717, 8.764, 15.429], [-4.748, 4.876, 15.82], [1.333, 2.834, 15.843], [-8.053, 2.867, 15.782], [-1.443, 6.873, 15.846], [-2.1, 0.886, 15.857], [-7.375, 8.864, 15.536], [-4.072, 7.259, 16.651], [1.91, 5.245, 16.635], [-7.396, 5.273, 16.561], [-0.746, 9.304, 16.611], [-1.461, 3.262, 16.625], [-6.858, 11.325, 16.653], [-2.793, 5.37, 17.123], [-8.717, 7.421, 16.975], [-6.117, 3.377, 17.066], [0.521, 7.413, 17.11], [-0.108, 1.395, 17.076], [-5.48, 9.441, 16.977], [-6.44, 7.388, 17.676], [-0.487, 5.357, 17.757], [-9.781, 5.404, 17.746], [-3.158, 9.376, 17.757], [-3.828, 3.344, 17.796], [2.835, 7.376, 17.716], [-5.141, 5.354, 18.356], [0.847, 3.356, 18.317], [-8.491, 3.364, 18.316], [-1.808, 7.372, 18.363], [-2.472, 1.367, 18.354], [-7.813, 9.387, 18.195], [-4.107, 7.39, 19.045], [1.886, 5.412, 18.982], [-7.474, 5.396, 18.969], [-0.772, 9.413, 19.065], [-1.464, 3.397, 19.05], [-6.777, 11.413, 19.012], [-2.798, 5.259, 19.534], [-8.796, 7.281, 19.397], [-6.13, 3.26, 19.474], [0.516, 7.288, 19.467], [-0.084, 1.267, 19.463], [-5.435, 9.291, 19.391], [-6.092, 6.872, 20.202], [-0.075, 4.886, 20.256], [-9.457, 4.881, 20.252], [-2.731, 8.87, 20.274], [-3.387, 2.81, 20.374], [3.29, 6.888, 20.172], [-4.748, 4.682, 20.796], [1.271, 2.774, 20.674], [-8.104, 2.707, 20.726], [-1.42, 6.746, 20.776], [-2.074, 0.753, 20.658], [-7.405, 8.768, 20.577], [-3.743, 6.76, 21.427], [2.342, 4.786, 21.276], [-7.096, 4.769, 21.307], [-0.41, 8.778, 21.571], [-1.02, 2.838, 21.453], [-6.42, 10.8, 21.414], [-2.529, 4.694, 22.091], [-8.448, 6.773, 22.019], [-5.801, 2.753, 22.045], [1.02, 6.771, 21.833], [0.383, 0.848, 21.961], [-5.131, 8.754, 21.913]]}}], "notes_on_the_results": {"notes": ["in cells 1 and 2 the two interfaces together are rich in the semiconductor's anions, as the search could choose among a face's endings and add atoms; a real contact with fewer to draw on could have another barrier", "in 1 of its 2 cells the two crystals have mixed, so the interface isn't abrupt: the barrier there is that of the mixed layer found, and not of the contact's own crystal and face, and the interface energy includes the heat of that reaction, as far as this thin cell and short search let it go", "the search could add or remove atoms at the chemical potentials given, as if from a reservoir, and the interface energy includes what that gained; had the two crystals been their only source, with pure elements left over or the alloy's proportions shifted, the same cells would give 1.30 J/m², or less if those elements reacted in turn", "along (001) this ordered alloy is a stack of pure planes, and the search tried only three of each face's four endings, so which parent compound's layer meets the contact, and a surplus of up to a plane, may come from that limit or from only a slight preference"]}, "run_times": ["structure search with the learned potential PET-MAD, 2 runs (234 to 259 atoms): 1,515 to 2,184 s each on 16 vCPUs (AMD EPYC).", "r²SCAN relaxation in our DFT code, 2 runs (234 to 259 atoms): 224 to 237 s each on 60 vCPUs (AMD EPYC).", "r²SCAN single point in our DFT code (234 atoms): 1,452 s on 60 vCPUs (AMD EPYC).", "r²SCAN single point in our DFT code (259 atoms): 223 s on 60 vCPUs (AMD EPYC)."]}